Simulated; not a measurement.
{"formula": "SmPS", "space_group": "Pnma", "property": "refractive index and optical absorption", "method": {"name": "r²SCAN by independent particles, moved to HSE06's gap, without excitons, local fields, phonons or spin–orbit coupling", "program": "our DFT code"}, "notes": ["The 4f electrons of Sm are held in the core, so every transition from or to them is missing, and the real crystal can absorb light below these onsets.", "The onsets share the error of HSE06's gap. In our tests on six semiconductors with 4f electrons in the core, HSE06's gap was narrower than the measured one, mostly an edge of absorption, by 0.35 eV on average and by up to 0.6.", "Coordinates of k are in the reciprocal axes of the conventional cell.", "The remaining notes are on the crystal's structure and ground state.", "Sm is calculated as trivalent, with its 4f electrons held in the core, so their moment and levels are left out. Its PAW file is pslibrary's, regenerated with an added f projector that was set by agreement with VASP.", "Sm's empty 4f level may really lie below the conduction band, and narrow the gap."], "caution": "Some of these results are doubtful; see the notes after them.", "values": {"refractive_index_at_long_wavelengths": 3.14, "electronic_permittivity": 9.85, "refractive_index_at_589_nm": 3.47, "refractive_index_at_589_nm_by_polarisation": {"along a": 3.56, "along b": 3.7, "along c": 3.16}, "birefringence_at_long_wavelengths": 0.22, "birefringence_at_589_nm": 0.539, "abbe_number": null, "onset_of_direct_absorption_at_1_per_μm_eV": 1.48, "onset_above_band_gap_eV": 0.64, "onset_of_direct_absorption_at_10_per_μm_eV": 2.79, "direct_absorption_at_589_nm_per_μm": 6.1, "efficiency_of_an_ideal_solar_cell_0.5_μm_thick_by_direct_absorption_percent": 16.6}, "structure": {"cell": {"a": 5.498, "b": 5.44, "c": 16.996}, "sites": [["Sm", "4c", 0.0151, 0.25, 0.1475], ["Sm", "4c", 0.4839, 0.25, 0.8623], ["P", "8d", 0.1988, 0.5424, 0.9972], ["S", "4c", 0.0112, 0.25, 0.3169], ["S", "4c", 0.4852, 0.25, 0.6892]], "relaxed_in": "r²SCAN", "starting_structure": "a calculated one from the Materials Project"}, "ground_state": {"method": "r²SCAN", "program": "our DFT code", "energy_above_hull_meV_per_atom": 0, "magnetic_order_without_4f_moments": "none"}, "notes_on_the_results": {"notes": ["Every transition is moved up by 0.40 eV, which makes the least direct gap 1.15 eV, as in HSE06. The band gap in HSE06 is 0.84 eV, and without phonons nothing is absorbed between the two.", "The transition across r²SCAN's least direct gap, at the zone-boundary point k = (0.5, 0, 0), is weak: its Kane energy 2|p|²/m is 0.07 eV, as a mean over polarisations (0.00 along a, 0.21 along b and 0.00 along c). Several states lie at each end, and the Kane energy is summed over those at one end. The first transition at that point whose mean Kane energy is 1 eV or more lies 1.96 eV higher.", "Direct absorption that is under 1 per μm, but can still matter in a thick piece, begins at the least direct gap of 1.15 eV.", "Some polarisation reaches 1 per μm at 1.16 eV, but from 1.31 to 1.47 eV none does, and only at 1.95 eV do they all. By axis, it is first reached at 1.95 eV along a, 1.16 eV along b and 1.47 eV along c. In between, the strongest absorption falls back to 0.74 per μm, at 1.46 eV.", "Up to 8 eV, the mean ε₂, smoothed, has a peak of 12 at 5.1 eV.", "Light of 589 nm lies above the direct gap, so the index there is the real part of a complex one, which we haven't tested and which can change fast with the wavelength. The mean index rises by 0.1692 from 656 to 486 nm, for an Abbe number of 14.6, which doesn't count, since the crystal absorbs at or near those wavelengths.", "Sunlight (AM1.5G) offers 52.5 mA/cm² above the band gap of 0.84 eV, of which a film 500 nm thick on a mirror, with no reflection at its front, absorbs 33.4 by direct transitions. With only the radiative loss of a perfect absorber with that gap, a film's efficiency would be 16.6%. With so indirect a gap a real film also absorbs with a phonon's help, as silicon does, and could be far more efficient.", "A weaker band lies below the main absorption, and the onset at 1 per μm may be either's.", "The remaining notes are on the crystal's structure and ground state.", "Learned potentials relaxed some other structures of this formula and put them higher, and DFT didn't calculate them, so one may still be lower.", "At its size, the gap in r²SCAN is typically 20 to 40% too narrow, by our tests, and can be under half the real one."], "on_the_method": {"known_error": "We have no test with 4f electrons held in the core, and in our tests on 54 other crystals with direct gaps over 1.2 eV, it missed the refractive index measured below the gap by 3% on average."}}, "run_times": {"this_property": ["Our DFT code, HSE06 single point with band energies (24 atoms, 36 k-points, bands at 6 k-points): 5.4 min on 32 vCPUs (AMD EPYC).", "Our DFT code, r²SCAN single point with independent-particle optics, 2 runs (24 atoms, 80 k-points): 22 s (1 k-point for the optics, 74 empty bands) and 6.5 min (136 empty bands) on 16 vCPUs (AMD EPYC).", "Together these used 4.7 vCPU-hours."]}}